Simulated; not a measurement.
{"formula": "RbNaNpF6", "space_group": "P-31c", "property": "Bader charges", "method": {"name": "r²SCAN+U (U = 1 eV on Np), with Bader's analysis of the density", "program": "our DFT code", "known_error": "In our tests on over 100 crystals, our DFT code's and VASP's mean charges of an element differed by 0.01 e in the median, and by about 0.3 e at most, in perchlorates, where our DFT code's match a calculation with all the electrons."}, "notes": ["A Bader charge is not an oxidation state: in a salt it's usually smaller, and in an alloy it also counts how the atoms share the space.", "Our own script averages the atoms' charges, and gives any maximum of the density on a bond between two like atoms of a non-metal or metalloid to those atoms.", "The values leave out spin–orbit coupling.", "The remaining notes are on the crystal's structure and ground state.", "The ground state's moments on neptunium are the spins alone, without the orbital moments that spin–orbit coupling brings. The real moments on neptunium, and their order, may be quite different, or they may vanish.", "With spin–orbit coupling a gap in r²SCAN+U is usually too narrow, so it needn't be nearer the real one than the gap without.", "r²SCAN+U can choose the wrong magnetic order, or give one to a crystal that really has none."], "caution": "The crystal's structure or ground state is in some doubt; see the notes after the results.", "structure": {"cell": {"a": 6.035, "c": 11.65}, "sites": [["Rb", "2b", 0, 0, 0], ["Na", "2c", "1/3", "2/3", 0.25], ["Np", "2d", "2/3", "1/3", 0.25], ["F", "12i", 0.0167, 0.3796, 0.649]], "relaxed_in": "r²SCAN+U (U = 1 eV on Np)", "starting_structure": "a calculated one from the Alexandria database"}, "values": {"mean_charges_e": {"Rb": 0.93, "Na": 0.91, "Np": 2.77, "F": -0.77}, "mean_basin_volumes_Å3": {"Rb": 27.9, "Na": 8.3, "Np": 17.1, "F": 18.9}}, "ground_state": {"method": "r²SCAN+U", "program": "our DFT code", "energy_above_hull_meV_per_atom": 60, "magnetic_order": "ferromagnetic", "kind_of_order_is_decided_in_this_method": false}, "notes_on_the_results": {"notes": ["The basins leave out 9% of the cell, where the density is under 0.001 electrons per bohr³.", "The remaining notes are on the crystal's structure and ground state.", "The magnetic order is undecided, since the lowest states are too close to rank with confidence."]}, "run_times": {"this_property": ["Our DFT code, r²SCAN+U single point with Bader charges (18 atoms, 144 k-points, spin-polarised): 21 s on 16 vCPUs (AMD EPYC)."]}}